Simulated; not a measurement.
{"formula": "CaMgF4", "space_group": "Cmc2_1", "property": "relaxed structure and formation energy", "method": {"name": "r²SCAN", "program": "dft", "known_error": "On oxides and halides in our tests, it missed measured formation enthalpies by 0.07 eV per atom and volumes by 1% on average. Its competing phases and elements may have used any of our builds. Put on one zero, their energies agreed within 0.13 meV per atom in nine of ten, but about one magnetic run in fifty ended in another state."}, "notes": ["The hull is built from a list of measured and predicted phases of these elements, in the same method. Most of those were relaxed by a learned potential and then loosely by DFT, which in a few left the potential's cell as it was.", "A label such as F1 counts that element's sites, in the structure's order.", "The formation energy is relative to fcc Ca, hcp Mg and F₂ molecules.", "The gap of a halide in r²SCAN is typically 25 to 35% too narrow, by our tests."], "values": {"formation_energy_eV_per_atom": -3.977, "energy_above_hull_meV_per_atom": 63, "cohesive_energy_eV_per_atom": 5.2, "band_gap_eV": 7.65, "gap_is_direct": false, "least_direct_gap_eV": 7.69, "density_g_per_cm3": 3.15, "volume_Å3_per_atom": 12.33, "magnetic_order": "none", "dimensions_of_bonding": 3, "is_polar": true, "nearest_neighbours_Å": {"Mg–F": 1.92, "Ca–F": 2.29}, "neighbours": {"Ca": "9 F at 2.29 to 2.76 Å", "Mg": "6 F at 1.92 to 2.05 Å [MgF₆ octahedron, angles 79 to 101°]", "F1": "2 Mg at 1.93 Å (166° apart) and 1 Ca at 2.43 Å", "F2": "1 Mg at 2.05 Å and 3 Ca (1 at 2.29 and 2 at 2.35 Å)", "F3": "1 Mg at 1.97 Å and 3 Ca (2 at 2.38 and 1 at 2.70 Å)", "F4": "2 Mg at 1.92 and 1.99 Å (136° apart) and 2 Ca at 2.76 Å"}, "shortest_distances_of_other_pairs_Å": {"Ca–Mg": 3.27, "Mg–Mg": 3.62, "Ca–Ca": 3.82}, "lowest_mixture_of_other_formulas": [{"formula": "CaF2", "space_group": "Fm-3m", "share_of_atoms": 0.5, "formation_energy_eV_per_atom": -4.245, "structure_is_from": "the Materials Project"}, {"formula": "MgF2", "space_group": "P4_2/mnm", "share_of_atoms": 0.5, "formation_energy_eV_per_atom": -3.835, "structure_is_from": "the Materials Project"}], "energy_above_that_mixture_meV_per_atom": 63}, "structure": {"cell": {"a": 3.823, "b": 14.432, "c": 5.364}, "sites": [["Ca", "4a", 0, 0.1698, 0], ["Mg", "4a", 0, 0.4156, 0.0614], ["F", "4a", 0, 0.0952, 0.594], ["F", "4a", 0, 0.2946, 0.2629], ["F", "4a", 0, 0.3354, 0.7653], ["F", "4a", 0, 0.4637, 0.4089]], "relaxed_in": "r²SCAN", "before_relaxation": {"source": "a calculated one from the Alexandria database", "space_group": "Cm", "cell": {"a": 14.784, "b": 3.859, "c": 5.448, "beta": 91.12}, "sites": [["Ca", "2a", 0, 0, 0], ["Ca", "2a", 0.3414, 0, 0.5136], ["Mg", "2a", 0.5822, 0, 0.4412], ["Mg", "2a", 0.7493, 0, 0.9514], ["F", "2a", 0.0693, 0, 0.4062], ["F", "2a", 0.2618, 0, 0.914], ["F", "2a", 0.46, 0, 0.2334], ["F", "2a", 0.5005, 0, 0.7302], ["F", "2a", 0.6285, 0, 0.0955], ["F", "2a", 0.6989, 0, 0.6073], ["F", "2a", 0.8252, 0, 0.2583], ["F", "2a", 0.8712, 0, 0.7575]]}}, "notes_on_the_results": {"notes": ["DFT reaches this structure both by itself and after a learned potential has taken the relaxation's first steps. No distortion of lower symmetry was looked for, except any that an order of spins or orbitals brings, so the crystal may be unstable against one.", "The crystal's relaxation began in space group Cm with 12 atoms in the primitive cell, and ended within 0.03 Å of the higher symmetry of space group Cmc2_1.", "Through its 9 F, Ca shares faces with 2 Ca and 2 Mg, edges with 4 Ca and 1 Mg, and corners with 4 Mg. Through its 6 F, Mg shares faces with 2 Ca, an edge with 1 Ca, and corners with 4 Ca and 4 Mg (Mg–F–Mg 136 to 166°).", "Another structure of this formula, one from Alexandria in space group C2/c, lies 26 meV per atom below the crystal. That structure has a formation energy of −4.004 eV per atom and 12.2 Å³ per atom, and is listed with 12 atoms in its primitive cell. On its own mesh of k-points, that structure's gap is 7.9 eV in r²SCAN.", "The relaxed crystal is itself among the listed phases, one built by analogy.", "No moments survive from a start with parallel spins.", "The band gap is indirect, from a point near k = (0.5, 0.5, 0.19) to Γ. The least direct gap lies at Γ. Here k is in the reciprocal axes of the conventional cell."]}, "run_times": {"relaxation_and_ground_state": ["The learned potential PET-MAD, first guess at the structure, which DFT may not use (12 atoms): 12 s on 4 vCPUs (AMD EPYC).", "r²SCAN single point, 2 runs (12 atoms, 72 k-points, spin-polarised): 14 to 15 s each on 4 vCPUs (AMD EPYC).", "r²SCAN relaxation, 3 runs (12 atoms): from 10 s (48 k-points, 5 steps) to 16 s (72 k-points, 6 steps) on 4 vCPUs (AMD EPYC), summing to 39 s.", "r²SCAN relaxation (12 atoms, 288 k-points, 2 steps): 9 s on 16 vCPUs (AMD EPYC).", "r²SCAN single point with band energies (12 atoms, 72 k-points, bands at 133 k-points): 10 s on 16 vCPUs (AMD EPYC).", "r²SCAN single point with band energies, 2 runs (12 atoms, 72 k-points): 12 s (bands at 15 k-points) and 17 s (bands at 43 k-points) on 4 vCPUs (Intel Xeon).", "Together these used 12 vCPU-minutes."]}}